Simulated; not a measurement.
{"formula": "Mn3O4", "space_group": "I4_1/amd", "property": "electronic permittivity and Born charges", "method": {"name": "HSE06 perturbation theory, with the ions held, on the structure from r²SCAN+U (U = 1.7 eV on Mn), in its magnetic order and averaged over that order's domains", "program": "dft", "known_error": "In our tests of HSE06 on 15 magnetic insulators, beside four in which it gave no value or didn't finish, the electronic permittivity was typically 6% from the measured one, and no crystal's mean error was much over 10%, except in two compounds of Eu, whose values were 20 and 51% too high."}, "notes": ["The indices and the reflectance, at normal incidence, hold well below the gap and above the vibrations, and the polarisability is by Clausius and Mossotti's relation. A single permittivity is a mean over directions, and the single index and the reflectance follow from the mean electronic permittivity. The principal indices are listed lowest first, and the birefringence is their spread.", "Tensors have x along a and y in the plane of a and b, and a Born tensor is that of the atom at its site's listed position, with a row for each direction of the field. An element's sites are numbered in the structure's order.", "The structure's stability wasn't tested in HSE06.", "The remaining notes are on the crystal's structure and ground state.", "In our tests on oxides, the gap in r²SCAN with a U missed measured ones by 0.5 eV on average, and was about as often too wide as too narrow.", "r²SCAN+U can choose the wrong magnetic order, or give one to a crystal that really has none."], "caution": "Some of these results are doubtful; see the notes after them.", "values": {"electronic_permittivity": 4.7, "refractive_index": 2.17, "principal_refractive_indices": [1.971, 2.261, 2.261], "birefringence": 0.29, "reflectance_below_the_gap": 0.136, "electronic_polarisability_Å3_per_formula_unit": 10.4, "electronic_permittivity_tensor": [[5.11, 0, 0], [0, 5.11, 0], [0, 0, 3.89]], "born_charges_e": [{"site": "Mn1", "mean": 2.34, "tensor": [[2.38, 0, 0], [0, 2.38, 0], [0, 0, 2.24]]}, {"site": "Mn2", "mean": 3.06, "tensor": [[2.22, 0, 0], [0, 4.52, -0.65], [0, -0.35, 2.43]]}, {"site": "O", "mean": -2.11, "tensor": [[-2.52, 0, 0], [0, -2.04, -0.18], [0, -0.15, -1.78]]}]}, "measured": ["The measured refractive index is 2.15, for light polarised along c, for lithium light, by the immersion method, on a natural crystal (Larsen, 1921).", "The measured refractive index is 2.46, for light polarised in the basal plane, for lithium light, by the immersion method, on a natural crystal (Larsen, 1921).", "An index that is measured with visible or near-infrared light lies above its long-wavelength limit, and the more so the nearer the light is to the gap.", "Measured: refractive index 2.46.", "Measured: size of the birefringence 0.31 (hausmannite, at 589 nm)."], "structure": {"origin_choice": 2, "cell": {"a": 5.78, "c": 9.48}, "sites": [["Mn", "4a", 0, 0.75, 0.125], ["Mn", "8d", 0, 0, 0.5], ["O", "16h", 0, 0.0277, 0.258]], "relaxed_in": "r²SCAN+U (U = 1.7 eV on Mn)", "starting_structure": "a measured one from the Crystallography Open Database"}, "ground_state": {"method": "r²SCAN+U", "program": "dft", "energy_above_hull_meV_per_atom": 0, "magnetic_order": "antiferromagnetic"}, "notes_on_the_results": {"notes": ["Where the gap without exact exchange is narrow or closed, as it is here, HSE06's electronic permittivity can be far off.", "The remaining notes are on the crystal's structure and ground state.", "In its magnetic order, a distortion strains the crystal by up to 0.4% and shifts atoms by up to 0.02 Å, which is averaged out in the structure that is given."]}, "run_times": {"this_property": ["HSE06 single point (14 atoms, 4×4×4 k-mesh, spin-polarised): 1.9 min on 16 vCPUs (AMD EPYC).", "HSE06 DFPT permittivity and Born charges with their ground state (14 atoms, 4×4×4 k-mesh, 4×4×4 k-mesh for the field's response in a reduced basis, 2×2×2 k-mesh for the exact exchange in that response, spin-polarised): 30 min on 32 vCPUs (AMD EPYC).", "Together these used 16 vCPU-hours."]}}